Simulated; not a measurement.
{"material": "amorphous Sn₆₆Zn₃₄ oxide", "family": "amorphous oxide semiconductors", "design": {"base": "Sn", "second": "Zn", "second_percent": 34, "third": null, "third_percent": 0, "fourth": null, "fourth_percent": 0}, "nominal_atomic_percent": {"O": 62.41, "Sn": 24.81, "Zn": 12.78}, "method": "One cell of this glass, which learned potentials quenched from the melt and DFT then relaxed. One cell's values scatter about the glass's. Springs kept the hot anions from pairing. So fast a quench leaves more disorder than a real glass has, and the composition may really crystallise or unmix. VASP then calculated the cells in r²SCAN+rVV10 at one k-point, without spin. A cell counts as relaxed if no force is over 0.15 eV/Å. A learned potential proposes how the ions follow a strain or a field, and directions in which it slides are pinned. That can leave one cell's modulus a fifth too high. The moduli are Voigt's averages, an upper bound. Neighbours are counted within 1.32 times the cation's usual distance to its three nearest anions, and their means are over the cations. The mean bond length averages each kind of bond's median. The formation energy is from the elements' crystals and molecules, whose runs had their own cutoff and k-meshes, with no correction. The electrons' responses are plain r²SCAN's. ε∞ is from our DFT code, by perturbation theory on a 3×3×3 mesh, with the cells as VASP had relaxed them. The ions' part of κ is VASP's, with Born charges from a finite field at one k-point. The spectrum is VASP's, of independent electrons on a 3×3×3 mesh, with the empty bands raised by HSE06's shift. Tauc's line is fitted where α is 30,000 to 200,000 per cm, and no gap is given where it ends well below the cells' lowest transitions. The index is at 633 nm, from our DFT code's ε∞, with that spectrum's dispersion.", "check_against_measurements": {"summary": "Against measurements on dense films and bulk glasses of oxides and oxynitrides, this method's mean error, and its root-mean-square error in a change, were: density 1% low and 5% (45 cases); Young's modulus 18% low and 21% (29 cases); index 1% high and 3% (34 cases); dielectric constant κ 3% low and 37% (76 cases); Tauc gap 13% low and 23% (31 cases, and 1 with no value). Over amorphous materials of all sorts, they were 1% high and 2% for 50 bond lengths, and 1% high and 13% for 53 coordination numbers. No formation energy or thermal conductivity was compared. Those cases had ε∞ from VASP's finite field at one k-point, so the index and κ with our DFT code's ε∞ haven't been compared with measurements.", "properties": {"density": {"bar": "met", "least_change_taken_as_resolved": "12%"}, "Young's modulus": {"bar": "missed, with an error in a change of 21% (23% among films), against a bar of 11% and 64% for predicting no change", "least_change_taken_as_resolved": "26%"}, "refractive index": {"bar": "missed, with an error in a change of 4.1% among films, against a bar of 3.5% and 19% for predicting no change", "least_change_taken_as_resolved": "7%"}, "dielectric constant κ": {"bar": "missed, with an error in a change of 37% (45% among films), against a bar of 15% and 90% for predicting no change", "least_change_taken_as_resolved": "57%"}, "mean bond length": {"bar": "missed, with an error in a change of 2.7% among films, against a bar of 2% and 22% for predicting no change", "least_change_taken_as_resolved": "4%"}, "mean coordination number": {"bar": "missed, with an error in a change of 13% (15% among films), against a bar of 10% and 69% for predicting no change", "least_change_taken_as_resolved": "17%"}}}, "atoms_in_the_cell": {"O": 63, "Sn": 25, "Zn": 13}, "density_g_per_cm3": 6.291, "youngs_modulus_gpa": 117.65, "mean_coordination": 5.553, "mean_bond_length_angstrom": 2.055, "formation_energy_ev_per_atom": -1.726, "static_dielectric_constant": 13.185, "refractive_index": 2.117, "tauc_gap_ev": 2.219, "bulk_modulus_gpa": 127.83, "shear_modulus_gpa": 43.684, "electronic_dielectric_constant": 4.233, "hse06_gap_between_levels_at_gamma_ev": 2.033, "failures": [], "structure_from_the_learned_potential": {"cubic_cell_side_angstrom": 10.851, "positions_angstrom": {"O": [[5.033, 9.73, 5.799], [4.385, 7.224, 1.529], [1.569, 4.941, 8.495], [3.845, 0.103, 8.204], [8.132, 2.141, 6.501], [8.936, 3.412, 1.783], [7.167, 5.521, 2.498], [2.301, 8.745, 6.756], [10.74, 0.094, 6.213], [4.785, 1.989, 10.328], [4.422, 3.581, 7.751], [5.914, 1.054, 7.454], [7.705, 10.288, 5.488], [10.696, 7.132, 8.783], [5.168, 6.122, 9.704], [4.277, 4.988, 3.538], [6.93, 3.742, 8.364], [4.886, 2.217, 5.327], [9.087, 10.76, 3.561], [2.282, 0.679, 0.633], [0.971, 8.953, 1.21], [2.325, 7.527, 9.371], [9.129, 8.506, 2.396], [9.956, 6.109, 0.954], [6.797, 4.32, 5.239], [8.801, 7.701, 5.08], [2.303, 1.552, 6.754], [10.123, 0.72, 1.059], [6.894, 9.665, 8.742], [1.252, 10.301, 8.911], [7.898, 6.534, 10.182], [0.934, 0.781, 3.047], [0.749, 8.928, 3.877], [0.009, 2.972, 6.989], [2.025, 4.0, 5.521], [3.597, 4.282, 10.584], [1.262, 6.377, 3.513], [4.407, 9.658, 10.319], [7.102, 0.816, 10.623], [8.978, 4.936, 6.987], [0.936, 3.374, 0.765], [3.674, 7.51, 4.098], [9.472, 2.492, 4.188], [6.237, 8.506, 3.016], [0.33, 6.167, 6.064], [6.024, 6.952, 5.197], [6.616, 3.806, 0.303], [9.218, 5.172, 4.417], [7.499, 7.041, 7.67], [1.837, 6.501, 0.939], [0.573, 3.847, 3.328], [9.771, 1.342, 8.914], [9.395, 4.33, 9.689], [3.637, 2.409, 2.147], [3.22, 6.225, 6.539], [5.23, 0.282, 1.916], [3.347, 9.471, 2.263], [1.733, 2.444, 9.156], [6.666, 8.497, 0.265], [9.76, 9.31, 10.492], [2.974, 0.119, 4.583], [4.72, 8.207, 7.99], [6.487, 2.575, 2.983]], "Sn": [[10.832, 4.185, 5.313], [6.12, 1.934, 1.137], [7.785, 6.095, 5.802], [5.143, 9.175, 1.35], [10.56, 9.989, 2.414], [2.442, 3.498, 7.401], [2.764, 2.541, 0.172], [2.261, 7.81, 2.503], [5.337, 4.12, 9.545], [6.241, 2.921, 6.666], [1.523, 6.749, 7.585], [7.943, 3.845, 3.553], [0.613, 1.081, 7.877], [7.92, 9.062, 3.909], [10.682, 2.338, 2.237], [5.557, 0.285, 9.35], [2.987, 0.543, 2.599], [8.317, 4.979, 0.642], [5.426, 6.55, 3.197], [4.24, 7.885, 6.02], [6.277, 7.733, 9.243], [9.073, 6.068, 8.597], [9.113, 0.877, 5.353], [3.019, 9.262, 8.752], [4.056, 0.615, 6.212]], "Zn": [[8.893, 0.14, 10.188], [2.755, 5.565, 4.636], [0.711, 10.5, 10.734], [0.39, 7.517, 10.697], [8.57, 8.136, 0.586], [10.642, 7.257, 4.511], [8.964, 2.991, 8.106], [1.416, 10.004, 5.334], [3.435, 6.286, 10.711], [0.624, 5.268, 1.947], [4.653, 3.172, 3.666], [6.618, 9.958, 6.922], [0.437, 3.928, 9.776]]}}, "structure_relaxed_by_dft": {"cubic_cell_side_angstrom": 10.84, "positions_angstrom": {"O": [[5.041, 9.716, 5.785], [4.383, 7.213, 1.519], [1.567, 4.94, 8.472], [3.853, 0.101, 8.183], [8.119, 2.149, 6.489], [8.914, 3.398, 1.778], [7.152, 5.511, 2.495], [2.305, 8.736, 6.748], [10.731, 0.095, 6.21], [4.779, 1.99, 10.311], [4.424, 3.58, 7.748], [5.929, 1.058, 7.459], [7.703, 10.281, 5.493], [10.682, 7.126, 8.758], [5.161, 6.119, 9.677], [4.271, 4.98, 3.521], [6.931, 3.763, 8.364], [4.895, 2.21, 5.329], [9.067, 10.761, 3.554], [2.287, 0.678, 0.631], [0.968, 8.963, 1.214], [2.324, 7.522, 9.355], [9.121, 8.489, 2.414], [9.927, 6.105, 0.963], [6.78, 4.317, 5.243], [8.781, 7.7, 5.088], [2.308, 1.542, 6.741], [10.104, 0.707, 1.058], [6.897, 9.659, 8.75], [1.261, 10.296, 8.904], [7.873, 6.507, 10.167], [0.935, 0.791, 3.046], [0.746, 8.927, 3.878], [10.835, 2.961, 6.978], [2.028, 3.985, 5.511], [3.591, 4.285, 10.578], [1.261, 6.371, 3.511], [4.408, 9.656, 10.311], [7.101, 0.823, 10.624], [8.972, 4.93, 6.975], [0.933, 3.364, 0.768], [3.67, 7.509, 4.089], [9.448, 2.481, 4.177], [6.237, 8.5, 3.007], [0.324, 6.163, 6.055], [6.013, 6.939, 5.19], [6.599, 3.802, 0.306], [9.202, 5.176, 4.412], [7.496, 7.041, 7.66], [1.82, 6.511, 0.929], [0.56, 3.847, 3.328], [9.761, 1.32, 8.904], [9.386, 4.317, 9.686], [3.664, 2.403, 2.131], [3.226, 6.212, 6.534], [5.248, 0.274, 1.923], [3.343, 9.463, 2.257], [1.738, 2.444, 9.146], [6.661, 8.482, 0.267], [9.741, 9.261, 10.468], [2.984, 0.122, 4.57], [4.724, 8.203, 7.981], [6.489, 2.561, 2.99]], "Sn": [[10.821, 4.189, 5.313], [6.104, 1.935, 1.142], [7.774, 6.089, 5.801], [5.139, 9.166, 1.35], [10.542, 9.982, 2.421], [2.449, 3.49, 7.388], [2.76, 2.541, 0.17], [2.249, 7.808, 2.499], [5.33, 4.122, 9.541], [6.238, 2.922, 6.674], [1.524, 6.75, 7.568], [7.933, 3.837, 3.558], [0.619, 1.083, 7.87], [7.905, 9.057, 3.917], [10.658, 2.336, 2.235], [5.561, 0.291, 9.342], [2.978, 0.544, 2.594], [8.298, 4.968, 0.647], [5.42, 6.544, 3.186], [4.244, 7.874, 6.01], [6.283, 7.725, 9.233], [9.065, 6.054, 8.591], [9.105, 0.878, 5.355], [3.027, 9.258, 8.748], [4.061, 0.609, 6.197]], "Zn": [[8.87, 0.104, 10.157], [2.747, 5.558, 4.623], [0.694, 10.506, 10.716], [0.384, 7.544, 10.669], [8.558, 8.102, 0.607], [10.61, 7.249, 4.486], [8.953, 2.979, 8.114], [1.419, 9.998, 5.335], [3.425, 6.277, 10.701], [0.624, 5.263, 1.935], [4.653, 3.169, 3.678], [6.619, 9.94, 6.925], [0.444, 3.947, 9.769]]}}, "run_times": ["melt and quench on the learned potential PET-MAD-S 1.6 (101 atoms): 5,783 s on 16 vCPUs (AMD EPYC).", "r²SCAN response to a field in our DFT code, 4 runs (101 atoms): 28 to 29 s each on one H100."]}